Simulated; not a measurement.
{"formula": "K4Er3ScO8", "space_group": "R-3m", "property": "point defect", "of": {"defect": "K vacancy", "site": ["K", "3a", 0, 0, 0]}, "method": {"name": "HSE06 supercell at one k-point, with the atoms held where r²SCAN left them after a search in PBEsol, and corrected for its size", "program": "VASP 6.6.1, with our DFT code for the band gap and the permittivities, and pydefect 0.10.1 for the correction", "known_error": "This sort of defect wasn't checked systematically, but donors' levels deeper than 0.1 eV were 0.3 eV from measured ones on average, and anion vacancies' 0.5 eV; it binds localised holes less deeply than our study in r²SCAN, by up to 2 eV in the widest gaps."}, "notes": ["The remaining notes are on the crystal's structure and ground state.", "Er is calculated as trivalent, with its 4f electrons held in the core, so their moment and levels are left out. Its PAW file is pslibrary's, regenerated with an added f projector that was set by agreement with VASP.", "The gap in r²SCAN is usually too narrow, but the 4f levels that are left out, above all Pr's and Tb's, can really lie inside a wide gap, and make the real one narrower still."], "caution": "Some of these results are doubtful; see the notes after them.", "structure": {"cell": {"a": 6.724, "c": 18.493}, "sites": [["K", "3a", 0, 0, 0], ["K", "9e", 0.5, 0, 0], ["Er", "9d", 0.5, 0, 0.5], ["Sc", "3b", 0, 0, 0.5], ["O", "6c", 0, 0, 0.2285], ["O", "18h", 0.1617, 0.8383, 0.5607]], "relaxed_in": "r²SCAN", "starting_structure": "a calculated one from the Alexandria database"}, "values": {"host_band_gap_eV": 5.5, "stable_charges": [0, -1], "further_charges_may_be_stable": true, "transition_levels": [{"charges": "0/-1", "above_valence_band_eV": null, "below_conduction_band_eV": null}]}, "ground_state": {"method": "r²SCAN", "program": "our DFT code", "energy_above_hull_meV_per_atom": 11, "magnetic_order_without_4f_moments": "none"}, "notes_on_the_results": {"notes": ["Charges from +1 to −1 were calculated, in a supercell of 64 atoms whose images lie 9.9 Å apart. There, at one mean-value k-point, away from Γ, VASP relaxed seven defect structures with PBEsol, and then, with r²SCAN, the best at each charge that the defect held. A relaxation stops, often at its first step in the second functional, once it is predicted to gain under 4 meV more in the first or 8 meV in the second, and that gain is counted. One that runs out of steps may have up to 50 meV left. The size correction (after Kumagai and Oba) uses a static permittivity of 8.7 to 18.5 by axis. Of two sites it is on the one that is lowest at a charge of −1, by 0.31 eV in PBEsol. Its other charges were started only there, and on another site its levels may differ.", "VASP then ran HSE06 on two of the defect's structures and on the perfect cell, with the atoms held. Those are the states that were stable in r²SCAN or might become so, and the hybrid hasn't tested any other charge. The valence-band top is the perfect cell's highest level, moved by r²SCAN's step from its k-point to the true top, and the gap of 5.5 eV is HSE06's by our DFT code. The 4f electrons of Er are held in the core, so any band edge, level or trapping that they would bring is left out.", "As the Fermi level rises through the gap, the defect's charge goes from 0 to −1. (0/−1) isn't settled: at a charge of 0, the study in r²SCAN, with self-interaction taken out, traps its hole, and the hybrid binds it less than that study does, and by under 0.6 eV if at all, on a structure from that study. It isn't known whether the defect can turn positive.", "Counting from the valence-band top, the study from r²SCAN's energies, in the same gap, has (0/−1) at 0.93 eV. That study's energy at a charge of 0 isn't plain r²SCAN's, whose self-interaction tends to spread a carrier. The trapped hole's energy is taken from its orbital, as calculated in the same structure without that carrier.", "At a charge of −1, its 6 nearest O (at first 2.80 Å away) move about 0.05 Å outwards, and its 6 nearest K (at first 3.36 Å away) move about 0.15 Å inwards.", "With self-interaction taken out, the study in r²SCAN traps a hole 0.93 eV from the valence-band top, at a charge of 0. Methods can differ by half an eV or more on such a carrier, even on one structure.", "These further numbers aren't settled. A state at a charge of 0 isn't counted, since a carrier is bound less than in r²SCAN with its self-interaction taken out. If it is counted, then by HSE06's own states, at 0 and −1, (0/−1) lies 0.51 eV above the valence-band top.", "No starting structure put a second hole into the first one's distortion, so a state with two may lie lower than any here, which would deepen its level or add one.", "HSE06 often makes so wide a gap too narrow, by a few tenths of an eV or, in the widest, by over 2 eV, so levels may lie further from one edge or both than is given, and one just inside the true gap may be missed."]}, "run_times": {"this_property": ["Our DFT code, r²SCAN single point (16 atoms, 50 k-points): 3 s on 4 vCPUs (AMD EPYC).", "Our DFT code, HSE06 single point with band energies (16 atoms, 25 k-points, bands at 1 k-point): 52 s on 16 vCPUs (Intel Xeon).", "Our DFT code, r²SCAN single point with band energies (16 atoms, 108 k-points, bands at 4 k-points): 19 s on 4 vCPUs (Intel Xeon).", "Our DFT code, r²SCAN DFPT Γ-point phonons, permittivity and Born charges with their ground state (16 atoms, 50 k-points, 72-point k-mesh for the field's response in a reduced basis): 8.0 min on 16 vCPUs (Intel Xeon).", "pydefect, finite-size charge corrections, 10 runs: 2 to 3 s each on 4 vCPUs, summing to 27 s.", "Its runs, timed or not, include those on the perfect crystal, and the semilocal search for the defect's structures."]}}